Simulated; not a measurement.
{"formula": "CoTa2S6", "space_group": "C2/m", "property": "one free layer's structure and bands, and the energy to peel it off the crystal", "method": {"name": "r²SCAN+rVV10, with HSE06 for the gap that is marked so", "program": "dft", "known_error": "Layers with moments or a Hubbard U are all but untested against measurement, and in our tests of r²SCAN+rVV10 on others its exfoliation energies lay within the wide scatter of measurements for three crystals and 35% under the one measurement for a fourth, the gaps of 11 monolayers were on average a fifth narrower than tunnelling spectra give on a substrate (which itself narrows them), and the ionisation energies of three dichalcogenides were within 0.15 eV of the usual values on a substrate, so that with the narrow gaps their affinities came out 0.4 to 0.6 eV too large, while wide-gap BN's ionisation energy was 1.5 eV too small. Those tests were all without HSE06."}, "notes": ["Those differ slightly, which adds to the error of any difference between the runs, and can by itself fail a check.", "The gap is called direct or indirect in the zone of the layer's magnetic cell.", "Here k is in the reciprocal vectors of the layer's cell.", "The layer's other figures leave out spin–orbit coupling.", "The free layer keeps the order of spins that it has within the crystal, and no other was tried.", "The crystal's spins or orbitals distort it. The bulk structure given here averages that out, but the layer keeps it, and its strain and contacts are counted from the distorted crystal.", "The shortest contact between the crystal's layers is S–S.", "The layer was relaxed with about 14 Å of vacuum between its images, keeping its symmetry, and wasn't tested for distortions or unstable vibrations. Its cell is converged to about 0.3% by its stress, with any steps made between relaxations in fixed cells.", "The space group and the ground state are the bulk crystal's, as are the sizes of the errors in the later notes, though their warnings about the method hold for the layer too.", "The remaining notes are on the crystal's structure and ground state.", "r²SCAN's large moments can open a gap in a chalcogenide or pnictide of Fe, Co or Ni that is really a metal, as FeSe is, though a real gap may also be over twice as wide.", "r²SCAN+rVV10 can choose the wrong magnetic order, or give one to a crystal that really has none."], "caution": "Some of these results are doubtful; see the notes after them.", "structure": {"free_layer": {"layer_group_in_its_standard_setting": "p-1", "cell": {"a": 9.085, "b": 13.065, "gamma": 103.24}, "columns": ["element", "x", "y", "height_Å", "moment_within_its_sphere_μB"], "atoms": [["Co", 0.0003, 0.3707, -0.006, -0.99], ["Co", 0.0003, 0.8707, -0.006, 0.99], ["Co", 0.9998, 0.1293, 0.006, -0.99], ["Co", 0.9998, 0.6293, 0.006, 0.99], ["Ta", 0.2989, 0.0295, -0.477, 0.0], ["Ta", 0.2989, 0.5295, -0.477, 0.0], ["Ta", 0.2987, 0.2796, -0.474, 0.03], ["Ta", 0.2987, 0.7796, -0.474, -0.03], ["Ta", 0.7013, 0.2204, 0.474, 0.03], ["Ta", 0.7013, 0.7204, 0.474, -0.03], ["Ta", 0.7012, 0.4705, 0.477, 0.0], ["Ta", 0.7012, 0.9705, 0.477, 0.0], ["S", 0.1477, 0.3815, -1.782, 0.01], ["S", 0.1477, 0.8815, -1.782, -0.01], ["S", 0.1452, 0.1314, -1.765, 0.01], ["S", 0.1452, 0.6314, -1.765, -0.01], ["S", 0.4868, 0.4352, -1.315, 0.0], ["S", 0.4868, 0.9352, -1.315, 0.0], ["S", 0.4863, 0.1852, -1.311, 0.0], ["S", 0.4863, 0.6851, -1.311, 0.0], ["S", 0.795, 0.3593, -1.226, 0.01], ["S", 0.795, 0.8593, -1.226, -0.01], ["S", 0.7934, 0.1093, -1.224, 0.0], ["S", 0.7934, 0.6093, -1.224, 0.0], ["S", 0.2066, 0.3907, 1.224, 0.0], ["S", 0.2066, 0.8907, 1.224, 0.0], ["S", 0.205, 0.1407, 1.226, 0.01], ["S", 0.205, 0.6407, 1.226, -0.01], ["S", 0.5137, 0.3149, 1.311, 0.0], ["S", 0.5137, 0.8148, 1.311, 0.0], ["S", 0.5132, 0.0648, 1.315, 0.0], ["S", 0.5132, 0.5648, 1.315, 0.0], ["S", 0.8548, 0.3686, 1.765, 0.01], ["S", 0.8548, 0.8686, 1.765, -0.01], ["S", 0.8523, 0.1185, 1.782, 0.01], ["S", 0.8523, 0.6185, 1.782, -0.01]], "relaxed_in": "r²SCAN+rVV10"}, "bulk_crystal": {"cell": {"a": 11.974, "b": 3.266, "c": 9.921, "beta": 117.67}, "sites": [["Co", "2a", 0, 0, 0], ["Ta", "4i", 0.3153, 0, 0.7083], ["S", "4i", 0.0089, 0, 0.2273], ["S", "4i", 0.2072, 0, 0.1182], ["S", "4i", 0.3423, 0, 0.4627]], "relaxed_in": "r²SCAN+rVV10", "starting_structure": "a calculated one from the Alexandria database"}}, "values": {"exfoliation_energy_meV_per_Å2": 21.4, "exfoliation_energy_meV_per_atom": 69, "layer_band_gap_eV": 0.19, "layer_gap_is_direct": null, "layer_least_direct_gap_eV": 0.21, "layer_least_direct_gap_at": "a point near k = (0.19, −0.06)", "layer_band_gap_hse06_eV": 0.47, "layer_band_gap_with_spin_orbit_eV": 0.2, "layer_ionisation_energy_eV": 5.98, "layer_electron_affinity_eV": 5.78, "layer_magnetic_order": "antiferromagnetic", "layer_thickness_between_outermost_nuclei_Å": 3.56, "layer_strain_when_freed_percent": {"least": -1.3, "greatest": 0.8}, "layer_spacing_in_the_crystal_Å": 5.91, "shortest_contact_between_layers_Å": 3.33}, "ground_state": {"method": "r²SCAN+rVV10", "program": "dft", "energy_above_hull_meV_per_atom": 48, "magnetic_order": "antiferromagnetic", "kind_of_order_is_decided_in_this_method": false}, "notes_on_the_results": {"notes": ["The layer's gap comes out indirect, with its valence top at k = (0.5, 0) and its conduction bottom at Γ, but by under 0.1 eV, too little for the method to settle.", "In HSE06, by the DFT code, at the same positions and without spin–orbit coupling, the layer's gap is 0.47 eV. The crystal's gap in HSE06 is 0.44 eV.", "In the DFT code's r²SCAN+rVV10, the layer's gap is 0.20 eV with spin–orbit coupling and 0.19 eV without. The gaps alone don't show whether it has inverted the bands. The edges weren't searched for, so the gap with it may be narrower. The run with the coupling was started with the spins along the layer's normal.", "The cell given is the layer's magnetic one, with 2 times the area of its chemical cell.", "The remaining notes are on the crystal's structure and ground state.", "In its magnetic order, a distortion strains the crystal by up to 1.8% and shifts atoms by up to 0.10 Å, which is averaged out in the structure that is given.", "The ground state's band edges weren't searched for again with spin–orbit coupling, so its gap with that may be too wide."]}, "run_times": {"this_property": ["r²SCAN+rVV10 single point, 14 runs (36 atoms, spin-polarised): from 35 s (12 k-points, cell with vacuum) to 86 s (84 k-points) on 16 vCPUs (AMD EPYC), summing to 14 min.", "r²SCAN+rVV10 relaxation in a fixed cell, 5 runs (36 atoms, 12 k-points, spin-polarised, cell with vacuum): from 55 s (5 steps) to 67 s (6 steps) on 16 vCPUs (AMD EPYC), summing to 5.2 min.", "r²SCAN+rVV10 single point with band energies, 11 runs (36 atoms, spin-polarised, cell with vacuum): from 65 s (12 k-points, bands at 15 k-points) to 3.2 min (12 k-points, bands at 61 k-points) on 16 vCPUs (AMD EPYC), summing to 21 min.", "HSE06 single point with band energies, 6 runs (36 atoms, spin-polarised): from 1.8 min (12 k-points, bands at 6 k-points) to 15 min (4 k-points, bands at 20 k-points, cell with vacuum) on 32 vCPUs, summing to 37 min.", "PBEsol+U single point, 4 runs (36 atoms, spin-polarised): from 24 s (6 k-points) to 46 s (2 k-points, cell with vacuum) on 4 vCPUs (AMD EPYC), summing to 2.1 min.", "PBEsol+U search for the lowest filling of the orbitals (36 atoms, 2 k-points, spin-polarised, cell with vacuum, light settings): 4.3 min on 16 vCPUs (AMD EPYC).", "PBEsol+U search for the lowest filling of the orbitals (36 atoms, 6 k-points, spin-polarised, light settings): 5.8 min on 4 vCPUs (AMD EPYC).", "HSE06 single point with band energies, 2 runs (36 atoms, spin-polarised): 22 min (12 k-points, bands at 6 k-points) and 90 min (4 k-points, bands at 3 k-points, cell with vacuum) on 32 vCPUs (AMD EPYC).", "r²SCAN+rVV10+SOC single point with band energies (36 atoms, 8 k-points, bands at 17 k-points, cell with vacuum): 59 min on 16 vCPUs (AMD EPYC).", "Together these used 108 vCPU-hours."]}}